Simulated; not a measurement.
{"formula": "RbCdBr3", "space_group": "Pnma", "property": "surface energy and band edges", "of": {"face": "(0 0 1)", "termination": "Br, with Cd at 0.81 Å beneath it as cut"}, "method": {"name": "r²SCAN+rVV10 on a slab, with HSE06 for the band edges that are marked so", "program": "dft", "known_error": "In our tests on ten faces, ionisation energies were on average 0.4 eV off in HSE06 and 0.8 in r²SCAN, and up to 1.1 and 1.7 too low (MgO), and seven faces' affinities 0.3 and 0.4 eV off on average, and up to 0.9 and 1.2; the surface energy is untested."}, "notes": ["The band edges are the crystal's own, and leave out the face's states in the gap.", "The cut parts a slightly buckled plane of atoms, and a face that ends in the whole plane can have very different values.", "The cut breaks 15.2 Cd–Br (2.80 Å) and 5.1 Rb–Br (3.57 Å) bonds per nm², for the two new faces together.", "The slab is bare and stoichiometric. A learned potential (PET-OMat) chose its cut and starting positions, from which r²SCAN+rVV10 relaxed it, with its middle held. A reconstruction may have been missed.", "The remaining notes are on the crystal's structure and ground state.", "The gap of a halide in r²SCAN+rVV10 is typically 25 to 35% too narrow, by our tests."], "caution": "Some of these results are doubtful; see the notes after them.", "structure": {"cell": {"a": 9.397, "b": 4.197, "c": 15.585}, "sites": [["Rb", "4c", 0.0719, 0.25, 0.1733], ["Cd", "4c", 0.3358, 0.25, 0.9433], ["Br", "4c", 0.2133, 0.25, 0.7893], ["Br", "4c", 0.3324, 0.25, 0.5047], ["Br", "4c", 0.4722, 0.25, 0.1031]], "relaxed_in": "r²SCAN+rVV10", "starting_structure": "a calculated one from the Materials Project", "slab": {"atoms": 40, "thickness_A": 31.2, "surface_cell": {"a": 4.2, "b": 9.4, "gamma": 90.0}}}, "values": {"surface_energy_J_per_m2": 0.37, "ionisation_energy_eV": 7.29, "electron_affinity_eV": 3.82, "ionisation_energy_hse06_eV": 7.73, "electron_affinity_hse06_eV": 3.64, "gap_at_face_eV": 3.21, "filled_surface_states_above_valence_top_eV": 0.26, "tensile_surface_stress_averaged_over_directions_N_per_m": 0.6, "outer_atoms_move_out_from_slab_middle_A": {"Br": -0.91}}, "ground_state": {"method": "r²SCAN+rVV10", "program": "dft", "energy_above_hull_meV_per_atom": 0, "magnetic_order": "none"}, "notes_on_the_results": {"notes": ["Relaxing forms new Cd–Br bonds of 2.55 Å in place of severed ones.", "It moves Br atoms by up to 3.5 Å, so the values are of a face that has rearranged, and may no longer end as it was cut.", "Another cut of this face gives 0.3 J/m².", "The remaining notes are on the crystal's structure and ground state.", "Learned potentials relaxed some other structures of this formula and put them higher, and DFT didn't calculate them, so one may still be lower."]}, "run_times": {"this_property": ["The learned potential PET-OMat, first guess at the structure, which DFT may not use (20 atoms): 14 s on 4 vCPUs (AMD EPYC).", "The learned potential PET-OMat, screening and relaxations of candidate slabs, 3 runs (at most 128 atoms): from 35 s (1 face) to 12 min (13 faces) on 16 vCPUs (AMD EPYC), summing to 14 min.", "r²SCAN+rVV10 relaxation in a fixed cell (60 atoms, 2 k-points, cell with vacuum, 5 steps): 5 s on one H100 GPU.", "r²SCAN+rVV10 relaxation in a fixed cell, 7 runs (cell with vacuum): from 12 s (20 atoms, 8 k-points, 5 steps) to 68 s (40 atoms, 8 k-points, 13 steps) on 16 vCPUs, summing to 6.1 min.", "r²SCAN+rVV10 relaxation in a fixed cell (20 atoms, 8 k-points, cell with vacuum, 9 steps): 1.9 min on 4 vCPUs (Intel Xeon Platinum 8259CL).", "r²SCAN+rVV10 single point, 9 runs (cell with vacuum): from 12 s (40 atoms, 3 k-points) to 98 s (100 atoms, 6 k-points) on 16 vCPUs, summing to 5.6 min.", "r²SCAN+rVV10 single point, 7 runs (20 atoms): from 15 s (6 k-points, cell with vacuum) to 36 s (15 k-points, cell with vacuum) on 4 vCPUs, summing to 3.2 min.", "r²SCAN+rVV10 single point with band energies, 4 runs (cell with vacuum): from 49 s (40 atoms, 15 k-points, bands at 21 k-points) to 3.1 min (100 atoms, 6 k-points, bands at 12 k-points) on 16 vCPUs (Intel Xeon), summing to 6.3 min.", "r²SCAN+rVV10 single point with band energies, 2 runs (20 atoms, bands at 1 k-point): 9 s (10 k-points) and 10 s (18 k-points) on 4 vCPUs (Intel Xeon).", "HSE06 single point with band energies (20 atoms, 10 k-points, bands at 3 k-points): 30 s on 16 vCPUs (Intel Xeon).", "HSE06 single point, 4 runs (cell with vacuum): from 31 s (20 atoms, 6 k-points) to 3.0 min (60 atoms, 2 k-points) on 16 vCPUs (Intel Xeon), summing to 6.0 min.", "Together these used 11 vCPU-hours and 5 s of an H100.", "These runs were for 5 cuts of its faces together."]}}